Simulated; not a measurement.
{"material": "amorphous SiO₂/largely crystalline HfO₂ with an oxide layer of 75% Be and 25% Ca", "family": "dipole layers between amorphous silica and largely crystalline hafnia", "design": {"dopant": "Be", "codopant": "Ca", "share": 25}, "added_cations_1e14_per_cm2": {"Be": 5.44, "Ca": 1.81}, "method": "Learned potentials made this structure. NEP89 quenched the two films, and PET-MAD relaxed them, and then, with every mass set to 25 u, melted the middle of the stack at 5000 K, held it at 3200 K for 4.5 ps, cooled it to 1400 K in 9 ps and then to 100 K, and relaxed it. r²SCAN at 500 eV (PAW, Γ point, dipole correction) then relaxed it for up to 12 steps, towards 0.12 eV/Å. Atoms tagged 0 stayed where the potentials put them, and those tagged 2 moved as one body. The undoped stacks' and crystalline oxides' values were calculated beforehand in the DFT code, with the same PAW files. A threshold shift is the vacuum step of a blank, which is the same stack with a layer of HfO₂, less this stack's.", "check_against_measurements": "This method missed its check: for six elements, differences between mean shifts were 0.32 V off, where 0.25 was allowed and predicting no change gives 0.44. That supports a large change's direction, and not its size. The other quantities are unchecked. No measured shift was compared for Be. No measured shift was compared for Ca.", "limits": "There is no silicon channel, gate metal or fixed charge, and the layer was put at the interface by hand. The potentials have no explicit long-range electrostatics. PET-MAD's energies favour large dipoles more than r²SCAN's do, so it probably exaggerates differences between layers. The slab's free faces can set its gap. The melt's height is fixed by an assumed volume for each oxide, which the added thickness mostly repeats.", "note": "This is one small glass. Its step scatters from glass to glass by 0.6 to 1.2 V, depending on the layer, so only the mean of many is a prediction. A state's shares are as the DFT code divides it among the atoms, and another division would give other shares.", "zero_of_the_shifts": "The blank only adds HfO₂ to HfO₂, which should shift nothing, yet its vacuum step lies 0.26 ± 0.05 V from that of the stack with no layer, for an unknown cause. So the zero of these shifts is unsure by about that much, and those from the blank were mostly more negative than the measured ones. This layer's mean shift is negative from the blank and positive from the stack with no layer, so the calculation doesn't show which way it moves a threshold.", "threshold_shift_of_all_cells_V": {"mean": -0.222, "standard_error": 0.069, "cells": 128, "mean_from_the_stack_with_no_layer": 0.042}, "r2SCAN": {"vacuum_step_hafnia_less_silica_eV": -1.713, "slab_gap_eV": 3.841, "highest_filled_state_shares": {"O": 0.95, "Si": 0.03, "Hf": 0.01, "Be": 0.01, "Ca": 0.0}, "lowest_empty_state_shares": {"O": 0.4, "Si": 0.0, "Hf": 0.6, "Be": 0.0, "Ca": 0.0}, "threshold_shift_V": -0.109, "largest_force_left_eV_per_angstrom": 0.084, "dopants": {"Be": {"effective_coordination_number": 3.37, "oxygen_bond_angstrom": 1.597, "share_of_its_oxygens_on_Si": 0.35, "share_of_its_oxygens_on_Hf": 0.65}, "Ca": {"effective_coordination_number": 5.26, "oxygen_bond_angstrom": 2.364, "share_of_its_oxygens_on_Si": 0.73, "share_of_its_oxygens_on_Hf": 0.45}}, "Si_O_Si_bridges": 42, "oxygens_on_one_Si": 12, "O_O_bonds": 0}, "structure_from_the_learned_potentials": {"cell_angstrom": [10.5, 10.5, 28.0], "elements": "O O Si O O O O O O Si Si Si Si O O Si O Si O O O Si Si O O Si O O Si O O O O Si O Si Si O O Si O O O O O O O O Si O O O Si O O O O Si Si Si Si O Si Si O O O O O Si O O Hf O O Hf O Hf Hf O O O Hf Hf O O Hf O Hf O Hf O O O Hf O Hf O O O O O Hf O O O O O O O O O O O O O O O O Hf O O Hf Hf O O O Hf O O Hf Hf O O O Hf O O Hf Hf O Hf Hf Hf Be Be O O Be O O Ca O Be O Be O Be O Ca", "tags": "1100100101001000111011101110101010011110011010010110010101100001001110102121212121212111222222121111122122221112111121111112112222112222122121221111111111111111", "positions_angstrom": [[4.808, 4.513, 16.894], [4.467, 8.743, 9.844], [0.344, 5.976, 6.176], [9.718, 9.804, 5.365], [4.531, 2.438, 10.318], [4.152, 6.838, 7.863], [7.251, 0.693, 5.249], [1.496, 5.987, 14.204], [0.529, 8.757, 7.484], [9.148, 9.791, 11.19], [0.458, 9.596, 8.856], [3.5, 6.407, 6.436], [6.985, 5.91, 10.39], [6.832, 5.11, 6.726], [0.654, 3.058, 7.908], [5.507, 4.121, 6.595], [6.738, 10.066, 9.791], [1.476, 8.972, 11.515], [7.885, 5.699, 9.067], [6.113, 8.684, 7.869], [1.801, 2.302, 10.257], [5.635, 3.335, 9.656], [8.907, 4.76, 12.553], [4.323, 5.068, 5.979], [1.47, 7.42, 11.991], [4.07, 9.885, 13.02], [7.042, 7.244, 13.679], [5.189, 3.599, 8.103], [0.659, 2.094, 9.169], [5.562, 2.706, 5.723], [8.001, 5.737, 11.644], [8.28, 10.356, 7.452], [8.549, 0.794, 11.39], [6.818, 10.139, 8.136], [4.544, 0.043, 5.333], [3.213, 2.185, 13.722], [5.224, 3.742, 15.464], [8.077, 8.81, 11.811], [9.538, 9.416, 9.65], [5.759, 1.071, 5.886], [3.595, 9.379, 7.483], [6.376, 7.374, 10.542], [7.122, 2.615, 9.874], [9.48, 6.137, 7.106], [6.264, 2.542, 15.781], [8.721, 3.647, 7.456], [3.735, 7.748, 5.474], [1.58, 9.062, 9.891], [0.486, 8.895, 5.849], [9.802, 2.478, 9.967], [0.122, 9.803, 11.95], [1.92, 6.02, 6.654], [4.563, 8.34, 8.287], [8.673, 3.224, 12.049], [1.916, 9.595, 5.405], [5.812, 4.798, 10.397], [0.292, 7.362, 5.28], [5.892, 8.928, 10.671], [8.41, 2.257, 10.758], [8.717, 0.44, 5.981], [3.476, 9.358, 5.855], [0.119, 4.393, 5.698], [10.071, 3.192, 6.692], [0.561, 6.488, 13.01], [9.642, 1.796, 5.979], [0.574, 0.648, 8.48], [5.357, 9.366, 12.156], [4.22, 0.927, 13.477], [3.836, 3.125, 14.878], [8.234, 5.179, 7.593], [2.73, 9.771, 12.125], [5.866, 0.78, 7.482], [6.605, 5.872, 21.224], [8.493, 5.146, 17.018], [4.856, 6.986, 20.933], [10.077, 9.183, 16.163], [6.604, 4.5, 22.696], [5.056, 3.946, 18.806], [1.358, 3.209, 22.324], [6.685, 0.306, 19.094], [3.107, 4.5, 22.695], [3.782, 8.563, 17.654], [8.357, 8.459, 22.32], [10.071, 6.401, 17.305], [1.359, 9.714, 20.738], [1.879, 2.25, 17.334], [8.607, 3.972, 18.619], [6.762, 2.935, 18.7], [3.105, 5.872, 21.222], [3.106, 9.75, 22.696], [10.106, 0.626, 21.22], [10.106, 4.502, 22.697], [3.107, 2.059, 22.751], [6.607, 7.309, 22.749], [2.61, 8.658, 15.969], [1.358, 4.464, 20.74], [7.592, 6.109, 15.158], [10.027, 5.613, 19.137], [8.946, 7.493, 15.874], [1.215, 9.882, 17.384], [5.876, 4.867, 14.54], [8.355, 4.464, 20.741], [8.357, 3.208, 22.324], [6.032, 6.96, 16.167], [10.106, 2.061, 22.748], [3.106, 7.308, 22.747], [4.856, 1.737, 20.934], [10.106, 7.312, 22.748], [9.692, 7.264, 13.272], [0.975, 7.538, 16.312], [9.66, 8.226, 18.19], [8.355, 9.714, 20.736], [8.713, 2.364, 17.278], [10.327, 0.381, 19.138], [10.441, 3.138, 18.804], [2.901, 0.309, 19.116], [8.356, 6.988, 20.933], [3.368, 2.915, 19.034], [6.218, 5.658, 18.998], [6.938, 1.447, 17.252], [3.301, 5.571, 18.976], [4.744, 1.058, 17.52], [0.059, 1.483, 17.481], [6.606, 0.623, 21.224], [1.694, 1.669, 14.063], [1.2, 5.128, 16.909], [10.106, 9.752, 22.69], [1.358, 8.459, 22.32], [4.856, 9.71, 20.739], [1.358, 1.74, 20.933], [7.976, 9.126, 18.728], [1.744, 4.083, 18.558], [4.857, 4.462, 20.738], [6.607, 2.059, 22.75], [6.607, 9.75, 22.695], [4.857, 8.456, 22.322], [10.168, 0.722, 15.609], [8.356, 1.74, 20.932], [3.106, 0.623, 21.224], [4.868, 6.734, 17.636], [1.356, 6.989, 20.932], [4.775, 9.934, 18.682], [10.105, 5.874, 21.224], [4.857, 3.208, 22.322], [1.869, 6.053, 15.717], [8.25, 7.674, 12.821], [8.684, 4.77, 14.116], [1.16, 9.51, 14.769], [0.902, 0.526, 14.684], [0.02, 5.055, 12.238], [3.909, 8.953, 14.358], [4.817, 6.828, 14.064], [8.158, 10.171, 17.021], [1.321, 10.105, 19.023], [2.961, 3.037, 12.374], [3.19, 2.581, 10.908], [6.169, 8.318, 18.537], [3.183, 1.631, 18.094], [3.336, 6.722, 15.96], [0.692, 2.806, 12.256]]}, "structure_after_r2SCAN": {"cell_angstrom": [10.5, 10.5, 28.0], "elements": "O O Si O O O O O O Si Si Si Si O O Si O Si O O O Si Si O O Si O O Si O O O O Si O Si Si O O Si O O O O O O O O Si O O O Si O O O O Si Si Si Si O Si Si O O O O O Si O O Hf O O Hf O Hf Hf O O O Hf Hf O O Hf O Hf O Hf O O O Hf O Hf O O O O O Hf O O O O O O O O O O O O O O O O Hf O O Hf Hf O O O Hf O O Hf Hf O O O Hf O O Hf Hf O Hf Hf Hf Be Be O O Be O O Ca O Be O Be O Be O Ca", "tags": "1100100101001000111011101110101010011110011010010110010101100001001110102121212121212111222222121111122122221112111121111112112222112222122121221111111111111111", "positions_angstrom": [[4.775, 4.539, 16.953], [4.46, 8.711, 9.85], [0.344, 5.976, 6.176], [9.718, 9.804, 5.365], [4.622, 2.436, 10.356], [4.152, 6.838, 7.863], [7.251, 0.693, 5.249], [1.504, 6.062, 14.266], [0.529, 8.757, 7.484], [9.169, 9.824, 11.196], [0.458, 9.596, 8.856], [3.5, 6.407, 6.436], [7.01, 5.93, 10.396], [6.832, 5.11, 6.726], [0.654, 3.058, 7.908], [5.507, 4.121, 6.595], [6.719, 10.074, 9.792], [1.486, 9.005, 11.518], [7.902, 5.719, 9.066], [6.113, 8.684, 7.869], [1.889, 2.292, 10.215], [5.679, 3.358, 9.65], [8.912, 4.77, 12.59], [4.323, 5.068, 5.979], [1.441, 7.46, 12.018], [4.08, 9.906, 13.043], [7.062, 7.281, 13.733], [5.189, 3.599, 8.103], [0.711, 2.093, 9.165], [5.562, 2.706, 5.723], [8.009, 5.717, 11.654], [8.28, 10.356, 7.452], [8.538, 0.815, 11.342], [6.818, 10.139, 8.136], [4.544, 0.043, 5.333], [3.231, 2.207, 13.733], [5.21, 3.784, 15.522], [8.133, 8.852, 11.877], [9.543, 9.406, 9.66], [5.759, 1.071, 5.886], [3.595, 9.379, 7.483], [6.426, 7.404, 10.571], [7.199, 2.687, 9.838], [9.48, 6.137, 7.106], [6.251, 2.589, 15.856], [8.721, 3.647, 7.456], [3.735, 7.748, 5.474], [1.587, 9.066, 9.892], [0.486, 8.895, 5.849], [9.897, 2.499, 10.036], [0.156, 9.887, 11.932], [1.92, 6.02, 6.654], [4.563, 8.34, 8.287], [8.71, 3.232, 12.074], [1.916, 9.595, 5.405], [5.825, 4.83, 10.376], [0.292, 7.362, 5.28], [5.875, 8.935, 10.671], [8.455, 2.297, 10.756], [8.717, 0.44, 5.981], [3.476, 9.358, 5.855], [0.119, 4.393, 5.698], [10.071, 3.192, 6.692], [0.562, 6.531, 13.065], [9.642, 1.796, 5.979], [0.574, 0.648, 8.48], [5.358, 9.378, 12.165], [4.243, 0.948, 13.503], [3.846, 3.167, 14.88], [8.234, 5.179, 7.593], [2.75, 9.785, 12.136], [5.866, 0.78, 7.482], [6.6, 5.909, 21.295], [8.505, 5.196, 17.076], [4.851, 7.022, 21.004], [10.081, 9.241, 16.217], [6.599, 4.536, 22.767], [5.042, 3.98, 18.868], [1.353, 3.245, 22.395], [6.688, 0.362, 19.162], [3.102, 4.536, 22.766], [3.82, 8.64, 17.677], [8.351, 8.495, 22.391], [10.074, 6.46, 17.375], [1.354, 9.75, 20.808], [1.886, 2.307, 17.41], [8.602, 4.028, 18.682], [6.757, 2.988, 18.769], [3.1, 5.909, 21.292], [3.1, 9.786, 22.767], [10.101, 0.662, 21.291], [10.101, 4.538, 22.768], [3.101, 2.095, 22.822], [6.601, 7.345, 22.82], [2.607, 8.703, 16.019], [1.352, 4.5, 20.811], [7.619, 6.145, 15.207], [10.027, 5.658, 19.202], [8.949, 7.545, 15.936], [1.21, 9.937, 17.454], [5.88, 4.911, 14.613], [8.349, 4.5, 20.812], [8.351, 3.245, 22.394], [6.043, 6.974, 16.231], [10.101, 2.097, 22.819], [3.1, 7.345, 22.817], [4.851, 1.774, 21.004], [10.101, 7.348, 22.819], [9.694, 7.297, 13.353], [0.975, 7.599, 16.389], [9.652, 8.275, 18.255], [8.349, 9.75, 20.807], [8.71, 2.422, 17.358], [10.324, 0.43, 19.207], [10.435, 3.188, 18.877], [2.892, 0.355, 19.185], [8.35, 7.024, 21.003], [3.348, 2.964, 19.143], [6.207, 5.693, 19.066], [6.946, 1.503, 17.316], [3.301, 5.621, 19.051], [4.735, 1.144, 17.621], [0.064, 1.544, 17.546], [6.601, 0.659, 21.294], [1.713, 1.699, 14.082], [1.209, 5.188, 16.977], [10.1, 9.788, 22.76], [1.352, 8.495, 22.391], [4.851, 9.747, 20.81], [1.352, 1.777, 21.004], [7.984, 9.188, 18.794], [1.736, 4.14, 18.624], [4.852, 4.498, 20.809], [6.602, 2.095, 22.82], [6.602, 9.786, 22.766], [4.852, 8.493, 22.393], [10.184, 0.792, 15.672], [8.351, 1.776, 21.003], [3.101, 0.659, 21.295], [4.877, 6.791, 17.701], [1.351, 7.025, 21.002], [4.775, 9.995, 18.747], [10.1, 5.91, 21.295], [4.852, 3.244, 22.393], [1.869, 6.107, 15.781], [8.277, 7.748, 12.906], [8.659, 4.781, 14.15], [1.167, 9.569, 14.829], [0.905, 0.587, 14.735], [0.029, 5.09, 12.306], [3.917, 8.996, 14.395], [4.844, 6.883, 14.139], [8.177, 10.238, 17.094], [1.306, 10.159, 19.085], [2.989, 3.019, 12.361], [3.258, 2.566, 10.9], [6.182, 8.374, 18.61], [3.177, 1.688, 18.191], [3.333, 6.776, 16.024], [0.733, 2.82, 12.206]]}, "run_times": ["melt and quench of 2 cells with the learned potential PET-MAD, 64 runs (160 atoms): 3,147 to 11,234 s each on 4 vCPUs (AMD EPYC, Intel Xeon).", "r²SCAN relaxation, 128 runs (160 atoms): 100 to 1,109 s each on 16 vCPUs (AMD EPYC, Intel Xeon).", "HSE06 single point, 4 runs (160 atoms): 388 to 697 s each on 16 vCPUs (AMD EPYC, Intel Xeon)."]}